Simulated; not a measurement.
{"formula": "MnFe2", "space_group": "I4_1/amd", "property": "altermagnetism and spin splitting", "method": {"name": "r²SCAN", "program": "dft", "known_error": "Its classing of a given order agreed with a second analysis for all 137 antiferromagnets in our tests, so it is as sure as the calculated order and structure."}, "notes": ["The remaining notes are on the crystal's structure and ground state.", "r²SCAN puts the magnetic metals Cr, Fe and Co too low in energy beside many of their compounds, so one that has been made can seem unstable, most of all where that element is among its competing phases.", "r²SCAN can give a metal moments that are too large, or that the real one lacks, and can choose the wrong order.", "r²SCAN's large moments on Mn made several metals' volumes over 5% too large in our tests."], "values": {"is_altermagnet": false, "largest_spin_moment_within_a_sphere_μB": 3.49, "best_other_order_less_best_altermagnet_meV_per_magnetic_atom": -82}, "structure": {"origin_choice": 2, "cell": {"a": 3.731, "c": 22.106}, "sites": [["Mn", "8e", 0, 0.25, 0.2906], ["Fe", "8e", 0, 0.25, 0.1247], ["Fe", "8e", 0, 0.25, 0.7973]], "relaxed_in": "r²SCAN", "starting_structure": "a calculated one from the Alexandria database"}, "ground_state": {"method": "r²SCAN", "program": "dft", "energy_above_hull_meV_per_atom": 101, "magnetic_order": "antiferromagnetic"}, "notes_on_the_results": {"notes": ["In the calculated order, spins are parallel out to 2.54 Å, and opposed in all of the Mn–Mn pairs at 2.59 Å and in none of the Fe1–Fe1 pairs at 2.64 Å. An element's sites are numbered as they come in the structure. The real crystal's pattern can be another.", "It isn't an altermagnet, since an inversion takes one spin's atoms to the other's, which makes the two spins' bands the same at every k-point. Of the orders that were searched, the best altermagnet lies 82 meV per Mn or Fe atom higher. That compares the best order of each sort on the structure and k-points of the search's rougher runs, and so leaves out what each gains by relaxing."]}}